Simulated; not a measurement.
{"formula": "V4Mn3Ir", "space_group": "Pmmm", "property": "magnetic ground state among collinear orders", "method": {"name": "r²SCAN", "program": "dft", "known_error": "On metals of V to Ni other than oxides and halides in our tests, it told rightly whether a magnet has a net moment or is an antiferromagnet in 82 of 96, made strong magnets' net moments 14% too large on average, and gave moments to 13 of 22 that have no magnetic order. Its competing phases and elements may have used any of our builds. Put on one zero, their energies agreed within 0.13 meV per atom in nine of ten, but about one magnetic run in fifty ended in another state."}, "notes": ["The moments are spins alone, and a site's is that within a sphere whose radius is about 0.4 of its atom's shortest bond.", "A label such as V1 counts that element's sites, in the structure's order.", "The values with spin–orbit coupling rest on a further run, with no atom moved and the spins started along c. All the others leave it out.", "Moments that are too large can reverse the polarisation's sign, as they do in iron.", "In our tests r²SCAN made most magnetic metals' net moments too large, a few by over half. A weak moment can be several times too large, and even a large one may not be real.", "r²SCAN's large moments on V or Mn made several metals' volumes over 5% too large in our tests."], "caution": "Some of these results are doubtful; see the notes after them.", "values": {"magnetic_order": "ferrimagnetic", "kind_of_order_is_decided_in_this_method": true, "net_moment_μB_per_formula_unit": 0.19, "magnetisation_T": 0.021, "site_moments_μB": {"V1": -2.07, "V2": -1.69, "V3": -1.89, "Mn1": 2.89, "Mn2": 3.01, "Ir": 0.24}, "spin_polarisation_at_fermi_level_percent": -21, "with_spin_orbit": {"sizes_of_spin_moments_μB": {"V": {"from": 1.7, "to": 2.08}, "Mn": {"from": 2.89, "to": 2.99}, "Ir": 0.23}, "net_spin_moment_μB_per_formula_unit": 0.08}, "without_it_on_the_same_k_points": {"sizes_of_spin_moments_μB": {"V": {"from": 1.7, "to": 2.08}, "Mn": {"from": 2.89, "to": 2.99}, "Ir": 0.22}, "net_spin_moment_μB_per_formula_unit": 0.05}, "list_of_orders": [{"order": "the ground state's order (spins opposed in all of the Mn1–V3 pairs at 2.59 Å, all of the Mn1–V1 pairs at 2.61 Å and none of the Mn2–Mn2 pairs at 2.98 Å)", "energy_meV_per_magnetic_atom": 0}, {"order": "spins opposed in half of the Mn1–V3 pairs at 2.59 Å, all of the Mn1–V1 pairs at 2.61 Å and none of the Mn2–Mn2 pairs at 2.98 Å (0.9 to 1.8 μB on V)", "energy_meV_per_magnetic_atom": 201}, {"order": "spins opposed in half of the Mn1–V3 pairs at 2.59 Å, all of the Mn1–V1 pairs at 2.61 Å and none of the Mn2–Mn2 pairs at 2.98 Å (0.7 to 1.8 μB on V)", "energy_meV_per_magnetic_atom": 202}]}, "structure": {"cell": {"a": 2.978, "b": 4.287, "c": 8.571}, "sites": [["V", "1a", 0, 0, 0], ["V", "1c", 0, 0, 0.5], ["V", "2r", 0, 0.5, 0.2477], ["Mn", "1f", 0.5, 0.5, 0], ["Mn", "2s", 0.5, 0, 0.2485], ["Ir", "1h", 0.5, 0.5, 0.5]], "relaxed_in": "r²SCAN", "starting_structure": "a calculated one from the Alexandria database"}, "ground_state": {"method": "r²SCAN", "program": "dft", "energy_above_hull_meV_per_atom": 65}, "notes_on_the_results": {"notes": ["By their coarse meshes of k-points, the list's energies can be several meV off.", "The polarisation is averaged over about 0.1 eV, and is negative since it favours the minority spin.", "Spins are opposed in all of the Mn1–V3 pairs at 2.59 Å and in all of the Mn2–V1 pairs at 2.60 Å.", "This is the lowest state found from 56 collinear starts. The list's distances and energies, per V or Mn atom, are from rougher runs with fewer k-points, on the structure relaxed from parallel spins. Some spins of a parallel start turned over by themselves, so there is no relaxed parallel state to compare with. The list leaves out further states, from +205 up."]}}